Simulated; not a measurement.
{"formula": "CdIn4As4S", "space_group": "R3m", "property": "phonon spectrum", "method": {"name": "harmonic phonons by finite displacements in r²SCAN+rVV10", "program": "The DFT code for the forces and phonopy 4.13 for the dynamical matrices, with our own scripts for the force constants, their interpolation and the sums", "known_error": "In our tests of r²SCAN on insulators without moments, the highest optical frequency at Γ, without any longitudinal shift, was typically 1.3% from the measured one (91 crystals) and the entropy at 298 K 1.2% (62), with nine in ten within about 6 and 4%, but one soft polar mode was 30% too low. Those tests had phonopy's usual interpolation, and not this one, which hasn't been tested against measurement. It's least sure for the softest sound waves, which it can make too stiff or too soft, and so for the displacements, above all in layers, chains or molecules."}, "notes": ["The force constants are from frozen waves at 4 distinct wavevectors, on a superlattice that is at least 8 Å across. The softest waves were calculated again with more k-points.", "The band gap in r²SCAN+rVV10 is too small for Born charges, so the LO–TO splitting is left out near Γ, and the top of each band of modes may be too low. So may the highest frequency, and any gap between the bands may be too wide or not be real.", "On a superlattice under 10 Å across the displacements may be off by 5% or more, since it has few of the long waves on which they rest.", "The sums over the modes are given whether or not the crystal survives to each temperature, and leave out anharmonicity and thermal expansion.", "An instability between the calculated wavevectors could be missed, as could a weak one to a uniform strain.", "The Debye temperature is that of a Debye spectrum with the same mean frequency, and can lie far from the usual one, which rests on the sound waves.", "Wavevectors q are in the reciprocal axes of the conventional cell."], "caution": "Some of these results are doubtful; see the notes after them.", "structure": {"cell": {"a": 4.275, "c": 52.262}, "sites": [["Cd", "3a", 0, 0, 0], ["In", "3a", 0, 0, 0.1996], ["In", "3a", 0, 0, 0.3983], ["In", "3a", 0, 0, 0.6003], ["In", "3a", 0, 0, 0.7988], ["As", "3a", 0, 0, 0.1489], ["As", "3a", 0, 0, 0.5496], ["As", "3a", 0, 0, 0.7481], ["As", "3a", 0, 0, 0.9504], ["S", "3a", 0, 0, 0.3504]], "relaxed_in": "r²SCAN+rVV10", "starting_structure": "a calculated one from the Materials Project"}, "values": {"has_imaginary_modes": false, "highest_frequency_cm-1": 320, "optical_frequencies_at_gamma_cm-1": [30, 30, 32, 32, 40, 40, 41, 41, 78, 84, 135, 143, 200, 200, 209, 210, 218, 218, 219, 219, 219, 219, 220, 222, 222, 227, 308], "frequencies_at_zone_boundary_cm-1": {"q = (0, 0, 3/2)": [17, 17, 19, 19, 37, 37, 39, 39, 41, 41, 41, 44, 111, 119, 149, 200, 200, 208, 218, 218, 219, 219, 219, 220, 220, 222, 222, 226, 231, 320], "q = (1/2, 0, 1/2)": [41, 42, 48, 50, 51, 52, 56, 60, 66, 69, 122, 141, 149, 158, 164, 200, 201, 205, 211, 213, 216, 218, 220, 221, 222, 222, 223, 224, 249, 293], "q = (0, 1/2, 1)": [44, 45, 50, 51, 51, 52, 52, 55, 67, 70, 123, 146, 146, 149, 168, 200, 201, 205, 212, 213, 216, 217, 220, 221, 222, 223, 223, 224, 249, 294]}, "dispersion_cm-1": {"(ζ, 0, 0)": {"ζ = 0": [0, 0, 0, 30, 30, 32, 32, 40, 40, 41, 41, 78, 84, 135, 143, 200, 200, 209, 210, 218, 218, 219, 219, 219, 219, 220, 222, 222, 227, 308], "ζ = 3/4*": [31, 39, 39, 43, 46, 50, 50, 54, 75, 78, 88, 104, 122, 131, 148, 197, 208, 209, 214, 218, 219, 219, 220, 220, 221, 223, 223, 225, 228, 303], "ζ = 3/2": [44, 45, 50, 51, 51, 52, 52, 55, 67, 70, 123, 146, 146, 149, 168, 200, 201, 205, 212, 213, 216, 217, 220, 221, 222, 223, 223, 224, 249, 294]}, "(ζ, ζ, 0)": {"ζ = 0": [0, 0, 0, 30, 30, 32, 32, 40, 40, 41, 41, 78, 84, 135, 143, 200, 200, 209, 210, 218, 218, 219, 219, 219, 219, 220, 222, 222, 227, 308], "ζ = 1/3*": [47, 49, 49, 52, 53, 82, 86, 88, 88, 89, 118, 145, 145, 146, 147, 195, 195, 196, 205, 212, 215, 216, 217, 225, 228, 228, 231, 233, 240, 291], "ζ = 1/2": [44, 45, 50, 51, 51, 52, 52, 55, 67, 70, 123, 146, 146, 149, 168, 200, 201, 205, 212, 213, 216, 217, 220, 221, 222, 223, 223, 224, 249, 294]}, "(0, 0, ζ)": {"ζ = 0": [0, 0, 0, 30, 30, 32, 32, 40, 40, 41, 41, 78, 84, 135, 143, 200, 200, 209, 210, 218, 218, 219, 219, 219, 219, 220, 222, 222, 227, 308], "ζ = 3/4*": [9, 9, 21, 25, 25, 35, 35, 39, 39, 41, 41, 63, 99, 129, 147, 200, 200, 208, 217, 218, 218, 219, 219, 219, 219, 221, 222, 222, 230, 314], "ζ = 3/2": [17, 17, 19, 19, 37, 37, 39, 39, 41, 41, 41, 44, 111, 119, 149, 200, 200, 208, 218, 218, 219, 219, 219, 220, 220, 222, 222, 226, 231, 320]}}, "density_of_states": {"bin_width_cm-1": 20, "percent_of_modes": [0, 4, 19, 9, 3, 3, 4, 7, 1, 4, 22, 20, 2, 0, 2, 1]}, "mean_frequency_cm-1": 151, "mean_frequency_by_element_cm-1": {"Cd": 93, "In": 124, "As": 174, "S": 230}, "debye_temperature_of_the_mean_frequency_K": 290, "widest_gap_cm-1": 42, "branch_groups": [{"branches": 15, "range_cm-1": [0, 168], "kinetic_energy_percent": {"In": 57, "As": 23, "Cd": 18}}, {"branches": 14, "range_cm-1": [192, 249], "kinetic_energy_percent": {"As": 61, "In": 23, "S": 13}}, {"branches": 1, "range_cm-1": [291, 320], "kinetic_energy_percent": {"S": 86, "In": 13}}], "zero_point_energy_meV_per_atom": 28.1, "vibrational_free_energy_meV_per_atom": {"50 K": 27, "100 K": 21, "200 K": -2, "298 K": -37, "600 K": -186, "1000 K": -443}, "vibrational_entropy_J_per_K_mol_atoms": {"50 K": 6.5, "100 K": 15.3, "200 K": 29.0, "298 K": 38.2, "600 K": 55.1, "1000 K": 67.8}, "isochoric_heat_capacity_J_per_K_mol_atoms": {"50 K": 9.1, "100 K": 16.7, "200 K": 22.2, "298 K": 23.6, "600 K": 24.6, "1000 K": 24.8}, "isochoric_specific_heat_at_298_K_J_per_g_K": 0.261, "mean_on_site_force_constant_N_per_m": {"Cd": 79, "In": 138, "As": 154, "S": 108}, "rms_displacement_along_one_axis_at_298_K_Å": {"Cd": 0.133, "In": 0.119, "As": 0.112, "S": 0.115}, "rms_displacement_along_one_axis_at_0_K_Å": {"Cd": 0.047, "In": 0.042, "As": 0.044, "S": 0.054}, "rms_displacement_by_axis_at_298_K_Å": {"Cd": {"c": 0.123, "perpendicular to c": 0.138}, "In": {"c": 0.12, "perpendicular to c": 0.118}, "As": {"c": 0.112, "perpendicular to c": 0.112}, "S": {"c": 0.11, "perpendicular to c": 0.118}}}, "ground_state": {"method": "r²SCAN+rVV10", "program": "dft", "energy_above_hull_meV_per_atom": 13, "magnetic_order": "none"}, "notes_on_the_results": {"notes": ["For the interpolation, each force constant is shared among its pair's periodic images, with weights that fall as the seventh power of their distance, and the shares are then adjusted to meet Born and Huang's conditions of rotational invariance and zero stress. That leaves the modes at the superlattice's own wavevectors as they were calculated.", "With so small a gap the electrons are smeared by 0.15 eV, as a metal's are, which can put some of them across it.", "The zone's boundary is listed only where a wave doubles the cell. The softest mode there has 60% of its kinetic energy on In and 38% on As, and moves the atoms mostly perpendicular to c.", "The dispersion's lines are in the reciprocal axes of the conventional cell, and run from Γ up to the wave that doubles the primitive cell. A point with * is interpolated, which is least sure for the lowest branches, and can make a real mode imaginary, or an imaginary one real. On a superlattice under 10 Å across, a low mode with * can be off by half or more, as one was in our test of HfVGe. Without the LO–TO splitting, its longitudinal modes may be too low at ζ = 0, and any interpolated point is less sure.", "The remaining notes are on the crystal's structure and ground state.", "In r²SCAN+rVV10, a gap as narrow as this crystal's is often half the real one, or less."]}, "run_times": {"this_property": ["r²SCAN+rVV10 single point (10 atoms, 200 k-points): 31 s on 4 vCPUs (AMD EPYC).", "r²SCAN+rVV10 single point, 81 runs: from 19 s (10 atoms, 200 k-points) to 5.8 min (20 atoms, 392 k-points) on 16 vCPUs, summing to 89 min.", "phonopy, phonon spectrum and thermal properties from given force constants (10 atoms): 2 s on 4 vCPUs (Intel Xeon).", "phonopy, phonon spectrum and thermal properties from given force constants (10 atoms): 2 s on 1 vCPU (Intel Xeon).", "phonopy, phonon density of states from given force constants (10 atoms): 1 s on 1 vCPU (Intel Xeon).", "phonopy, phonon dispersion from given force constants (10 atoms): 1 s on 1 vCPU (Intel Xeon).", "Together these used 24 vCPU-hours."]}}